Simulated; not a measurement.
{"formula": "AgCuPu2O8", "space_group": "P-1", "property": "magnetic ground state among collinear orders", "method": {"name": "r²SCAN", "program": "dft", "known_error": "On compounds of Ce, Yb and the actinides in our tests, it told rightly whether a magnet has a net moment or is an antiferromagnet in 29 of 41, and gave moments to 30 of 43 that have no magnetic order."}, "notes": ["The moments are spins alone, and a site's is that within a sphere whose radius is about 0.4 of its atom's shortest bond.", "A label such as O4 counts that element's sites, in the structure's order.", "The values with spin–orbit coupling rest on a further run, with no atom moved and the spins started along c. All the others leave it out. A small change in an actinide's spin doesn't show that the coupling matters little.", "r²SCAN binds monovalent Cu in oxides too weakly against divalent Cu and the metal, by about 0.1 eV for each Cu atom in our test against measurement. So it makes Cu₂O unstable against CuO and Cu, though the real one is stable.", "A partly filled 5f shell has several states in r²SCAN, and a calculation can end in one that is up to 0.1 eV per atom above the lowest, with another gap and another ranking of the magnetic orders. An order of the 5f electrons can distort a crystal far more here than it really does: in our tests it strained a cubic one by 3.5%.", "The moments on plutonium are the spins alone, without the orbital moment, which opposes the spin and is usually as large or larger. The real moments on plutonium, and their order, may be quite different, or they may vanish.", "r²SCAN puts the filled 5f levels of plutonium too high and the empty ones too low, so the real gap may be much wider than r²SCAN's, as it was by 1.5 to 2 eV in our tests of three dioxides."], "caution": "Some of these results are doubtful; see the notes after them.", "values": {"magnetic_order": "antiferromagnetic", "net_moment_μB_per_formula_unit": 0.0, "site_moments_μB": {"Ag": [0.32, -0.32], "Cu": [0.6, -0.6], "Pu": [1.83, -1.83], "O4": [0.1, -0.1], "O3": [0.07, -0.07], "O2": [0.07, -0.07], "O1": [0.07, -0.07]}, "with_spin_orbit": {"sizes_of_spin_moments_μB": {"Ag": 0.32, "Cu": 0.6, "Pu": 1.68}}, "without_it_on_the_same_k_points": {"sizes_of_spin_moments_μB": {"Ag": 0.32, "Cu": 0.6, "Pu": 1.83}}}, "structure": {"cell": {"a": 4.659, "b": 4.694, "c": 7.106, "alpha": 86.94, "beta": 85.93, "gamma": 88.14}, "sites": [["Ag", "1a", 0, 0, 0], ["Cu", "1b", 0, 0, 0.5], ["Pu", "2i", 0.4953, 0.4941, 0.2554], ["O", "2i", 0.2018, 0.224, 0.2862], ["O", "2i", 0.2107, 0.2418, 0.7608], ["O", "2i", 0.3099, 0.7206, 0.4958], ["O", "2i", 0.3341, 0.711, 0.995]], "relaxed_in": "r²SCAN", "starting_structure": "a calculated one from the Alexandria database"}, "ground_state": {"method": "r²SCAN", "program": "dft", "energy_above_hull_meV_per_atom": 97}, "notes_on_the_results": {"notes": ["By their coarse meshes of k-points, the list's energies can be several meV off.", "The crystal's relaxation began in space group Cmmm with 12 atoms in the primitive cell, and didn't keep that symmetry.", "Spins are opposed in all of the Pu–Pu pairs at 3.48 Å and in none of the Cu–Pu pairs at 3.62 Å. The spins form alternating (012) layers, 2.9 Å apart.", "This is the lowest state found from 18 collinear starts. The list's distances and energies, per Cu or Pu atom, are from rougher runs with fewer k-points, on the structure relaxed from parallel spins. With the two compared states relaxed and with the full k-points, this state lies 41 meV per Cu or Pu atom below the state that parallel spins led to. The order that is lowest in the list was relaxed too, and ended clearly higher. Some spins of a parallel start turned over by themselves, so there is no relaxed parallel state to compare with. The list leaves out further states, from +2.2 up. In the list, the states at −7.6, 0 and +1.5 are metals.", "This order ends lower than in the list, after a relaxation that strains the crystal by up to 4.9% and shifts atoms by up to 0.21 Å."]}}